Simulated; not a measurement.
{"formula": "Bi2Fe4O9", "space_group": "Pbam", "property": "the gap and the moments in a hybrid functional", "method": {"name": "a hybrid functional, starting from the crystal as relaxed in r²SCAN+U (U = 2.5 eV on Fe)", "program": "dft", "settings": {"hybrid": "B3LYP"}, "run_in": "B3LYP", "as_run": ["The DFT code calculated the crystal as relaxed in r²SCAN+U, with no atom moved and in its magnetic order, in B3LYP, which has 20% exact exchange at every range, with parameters fitted to molecules."], "in_general": "Bands and any moments are made self-consistent in the hybrid from the ground state's magnetic order, with atoms held and without spin–orbit coupling. The less a crystal screens, the more exact exchange it needs. In our tests against 125 nonmagnetic solids' measured gaps, HSE06 was mostly nearer where PBE0 gave under 5 eV, which averaged 0.5 too wide. PBE0 was nearer above. Beyond 6.5 eV both fell short. The DFT code gives the levels and the moments, and our own scripts find the band edges among them.", "caveats": ["Spin–orbit coupling, which is left out, may narrow this gap. In our tests on 266 insulators with bismuth, pooled over methods from PBE and r²SCAN to hybrids and G₀W₀, it took 0.45 eV off the gap in the median, and up to 1.7."]}, "notes": ["The DFT code calculated the crystal as relaxed in r²SCAN+U, with no atom moved and in its magnetic order, in B3LYP, which has 20% exact exchange at every range, with parameters fitted to molecules."], "values": {"band_gap_by_B3LYP_in_eV": 3.48}, "structure": {"cell": {"a": 8.036, "b": 8.462, "c": 6.036}, "sites": [["Bi", "4g", 0.1796, 0.3245, 0], ["Fe", "4e", 0, 0, 0.2592], ["Fe", "4h", 0.1474, 0.6638, 0.5], ["O", "2d", 0, 0.5, 0.5], ["O", "4g", 0.1503, 0.0692, 0], ["O", "4h", 0.134, 0.0931, 0.5], ["O", "8i", 0.1304, 0.7938, 0.2415]], "relaxed_in": "r²SCAN+U (U = 2.5 eV on Fe)", "starting_structure": "a measured one from the Crystallography Open Database"}, "notes_on_the_results": {"notes": ["Band gap (B3LYP): 3.48 eV, direct. That is in the zone of the magnetic cell, which is twice as large as the crystal's primitive cell and folds its bands. Spin–orbit coupling, which is left out, may narrow this gap. In our tests on 266 insulators with bismuth, pooled over methods from PBE and r²SCAN to hybrids and G₀W₀, it took 0.45 eV off the gap in the median, and up to 1.7. r²SCAN+U's own gap is 2.60 eV, and its least direct gap is 2.61 eV.", "Moments in B3LYP: Fe1 3.92 (3.95 before), Fe2 3.66 (3.69 before), O4 0.03 to 0.20 (0.02 to 0.18 before) μB, with a net moment of 0.00 μB per formula unit."]}, "run_times": {"this_calculation": ["B3LYP single point with band energies (60 atoms, 6 k-points, bands at 4 k-points, spin-polarised): 5.1 min on 32 vCPUs (AMD EPYC)."]}}